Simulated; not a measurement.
{"material": "HfO2 with uncompensated vacancies on 1.56% of the O sites, as a (111) film at 0% biaxial strain", "series": ["HfO2 with n uncompensated anion vacancies, in a cell of 32 formula units, as a (111) film at 0% strain: the number n changes", "Fluorite oxides with 1 uncompensated anion vacancy, in a cell of 32 formula units, as a (111) film at 0% strain: the host changes", "HfO2 with 1 uncompensated anion vacancy, in a cell of 32 formula units, as a (111) film: the strain changes"], "method": "Plane-wave PAW DFT in our DFT code, with static nuclei, in a neutral periodic cell of 32 formula units, Hf32O63. Structures were searched with the learned potential PET-MAD, which also proposed the steps, and relaxed on r²SCAN+rVV10's forces at the k-point (¼, ¼, ¼). Values in r²SCAN, PBEsol and LDA are each relaxed again in that functional, on its own lattice, and HSE06's are single points on the r²SCAN+rVV10 structures. Energies, gaps and charges are taken on four k-points that include Γ, after a search for lower electronic states, which also tries spin in the main method, and in the others if the gap is narrow. A gap is between the last filled and the first empty level there, a defect's included. The smooth cutoff is centred at 570 eV, or 510 eV in HSE06. The film is a bulk cell with no surfaces, whose plane is held at this strain from the same composition's stress-free polar phase (positive is tensile). It can stretch and shear out of that plane. The polar phase's long axis is a, its polar and spacer layers alternate along b, and its polar axis is c. Space groups are those of the pure oxides. Each phase was tested for a plateau by relaxing its atoms further, towards 0.001 eV/Å, and then its cell if they moved, and any fall of over 0.5 meV per formula unit was kept. Coordinations are Hoppe's effective ones, with their weighted bond lengths. Uncompensated vacancies were put in one at a time, and r²SCAN+rVV10 tried each on every distinct site of each stress-free phase. The search for the tetragonal phase leans against forms in which Hf and Zr lose their eighth bond, and of two searches for a sevenfold phase, one that keeps it whole is preferred to one that half collapses. Each rival phase is clamped to the same plane, in the lowest of the orientations that fit it best. The polar phase has the film's named orientation, and is listed again in its own lowest one, which is the fair match for its rivals. Lattices are in the first one's axes. The orientations that are tried follow the pure phase's shape and symmetry, so with dopants or vacancies an untried one can lie lower. The other methods keep the main one's orientations, which needn't be their lowest, as the functionals differ in how far they favour a denser one. A phase that wasn't found may last in an orientation that fits less well. Two cells' levels are lined up by the mean electrostatic potential at their O atoms. There is no vibrational, surface or interface energy.", "known_errors": ["The checks against measurements give mean differences, for r²SCAN+rVV10 unless another method is named. Our marks were set beforehand. A value's is in brackets, and changes between compositions or stresses have to be within 50% of their size, with 80% going the right way.", "The polar phase's lattice constants, against measured ones of HfO2 with Ce, Y or Zr and of ZrO2: 0.6% off on 16 values (mark 1%). This met our marks.", "The HSE06 gap, against a film of Hf0.5Zr0.5O2: 6% too high on 1 value (mark 10%). This met our marks.", "The tetragonal phase's energy over the monoclinic's at 0 K, against the heats of that change in hot HfO2 and ZrO2: 28% too high on 2 values (mark 30%); the change is 98% off. This missed our marks.", "Whether the dopants with which one lab found a high remanent polarisation (Y, La, Sr, Ba, Nd, Sm and Er) favour polar over monoclinic HfO2, at 6.25%, more than those with a low one (Al, Ga, In, Mg, Co and Ni): 42 of 42 pairs go the right way. This met our marks. The order within either group wasn't tested.", "Which way HfO2's phases move with more Y, Sr, Ba, Mg or Ce, against experiment: 5 of 6 go the right way. This met our marks. The wrong one is Mg's.", "Other dopants weren't checked, nor the effects of vacancies or strain.", "VASP's r²SCAN+rVV10 differs by 6% on 23 energies (of 36 meV per formula unit on average).", "In undoped crystals, on 33 energies (of 47 meV per formula unit on average), the differences from the RPA are 6% for r²SCAN+rVV10, 33% for r²SCAN, 13% for PBEsol, 35% for LDA and 50% for HSE06.", "A doped cell's stress-free phases are searched twice, the second time harder. So a lower form may remain.", "Another quasi-random arrangement of the dopants changed 84 energies between phases by 24% on average, and 28 meV per formula unit at most."], "doubts": ["Some of these results are doubtful; see the notes after them."], "energy_over_the_polar_phase_meV_per_formula_unit": {"monoclinic (P2₁/c)": {"r²SCAN+rVV10": 51.5, "r²SCAN": 29.4, "PBEsol": 40.1, "LDA": 62.4, "HSE06": 13.6, "methods_agree_on_the_sign": "yes"}, "antipolar orthorhombic (Pbca)": {"r²SCAN+rVV10": -19.5, "r²SCAN": -15.8, "PBEsol": -16.9, "LDA": -18.8, "HSE06": -14.5, "methods_agree_on_the_sign": "yes"}, "tetragonal (P4₂/nmc)": {"r²SCAN+rVV10": 78.2, "r²SCAN": 79.4, "PBEsol": 73.4, "LDA": 67.0, "HSE06": 74.0, "methods_agree_on_the_sign": "yes"}, "best-oriented polar": {"r²SCAN+rVV10": 0.0, "r²SCAN": 0.0, "PBEsol": 0.0, "LDA": 0.0, "HSE06": 0.2, "methods_agree_on_the_sign": "too close to tell"}}, "lowest_of_these": {"r²SCAN+rVV10": "antipolar", "r²SCAN": "antipolar", "PBEsol": "antipolar", "LDA": "antipolar", "HSE06": "antipolar"}, "changes": {"from": "HfO2 with uncompensated vacancies on 1.56% of the O sites, stress-free", "the monoclinic (P2₁/c) phase's energy over that of the polar phase in the film's named orientation, in meV per formula unit": {"r²SCAN+rVV10": 90.1, "r²SCAN": 85.4, "PBEsol": 95.2, "LDA": 106.2, "HSE06": 77.2, "methods_agree_on_the_sign": "yes"}, "the antipolar orthorhombic (Pbca) phase's energy over that of the polar phase in the film's named orientation, in meV per formula unit": {"r²SCAN+rVV10": 0.6, "r²SCAN": 0.6, "PBEsol": 0.5, "LDA": 0.5, "HSE06": -0.6, "methods_agree_on_the_sign": "too close to tell"}, "the tetragonal (P4₂/nmc) phase's energy over that of the polar phase in the film's named orientation, in meV per formula unit": {"r²SCAN+rVV10": 0.5, "r²SCAN": 0.3, "PBEsol": 0.5, "LDA": 1.2, "HSE06": 0.5, "methods_agree_on_the_sign": "too close to tell"}, "the polar phase's gap, in eV": {"r²SCAN+rVV10": -0.01, "r²SCAN": 0.0, "PBEsol": -0.01, "LDA": 0.0, "HSE06": 0.0, "methods_agree_on_the_sign": "too close to tell"}, "the polar phase's last filled and first empty levels, in eV": {"HSE06": [0.0, 0.0]}}, "phases": {"polar orthorhombic (Pca2₁)": {"search": "PET-MAD relaxed 1 start, of which 1 kept this phase, and r²SCAN+rVV10 refined 2.", "r²SCAN+rVV10": {"a_b_c_A": [5.228, 5.017, 5.036], "volume_per_cation_site_A3": 33.02, "by_element": {"Hf": {"coordination": 6.7, "bond_A": 2.13, "bader_charge_e": 2.69}, "O": {"coordination": 3.4, "bond_A": 2.129, "bader_charge_e": -1.37}}, "mean_anion_shifts_from_fluorite_A": {"tetragonal_along_a": 0.356, "polar_along_c": 0.294, "antipolar_along_c": 0.293}, "mean_stress_in_the_plane_GPa": -0.1, "rms_shift_from_the_pure_phase_A": 0.04}, "r²SCAN": {"a_b_c_A": [5.242, 5.03, 5.052]}, "PBEsol": {"a_b_c_A": [5.225, 5.017, 5.034]}, "LDA": {"a_b_c_A": [5.179, 4.976, 4.988]}, "gap_eV": {"r²SCAN+rVV10": 2.09, "r²SCAN": 2.08, "PBEsol": 1.72, "LDA": 1.67, "HSE06": 2.76}, "lowest_sites_found": [{"what": "anion vacancy", "bonded_sites": ["Hf", "Hf", "Hf", "Hf"]}]}, "monoclinic (P2₁/c)": {"search": "PET-MAD relaxed 2 starts, of which 2 kept this phase, and r²SCAN+rVV10 refined 3.", "r²SCAN+rVV10": {"a_b_c_A": [5.045, 5.163, 5.382], "angles_deg": [84.7, 88.2, 90.5], "volume_per_cation_site_A3": 34.87, "by_element": {"Hf": {"coordination": 6.2, "bond_A": 2.113, "bader_charge_e": 2.69}, "O": {"coordination": 3.2, "bond_A": 2.117, "bader_charge_e": -1.37}}, "mean_stress_in_the_plane_GPa": 2.8}, "r²SCAN": {"a_b_c_A": [5.057, 5.174, 5.403], "angles_deg": [84.7, 88.2, 90.5]}, "PBEsol": {"a_b_c_A": [5.049, 5.161, 5.381], "angles_deg": [84.7, 88.1, 90.4]}, "LDA": {"a_b_c_A": [5.009, 5.122, 5.327], "angles_deg": [84.8, 88.1, 90.3]}, "gap_eV": {"r²SCAN+rVV10": 2.11, "r²SCAN": 2.11, "PBEsol": 1.74, "LDA": 1.68, "HSE06": 2.79}, "last_filled_and_first_empty_levels'_shifts_from_the_polar_phase_eV": {"HSE06": [0.05, 0.08]}, "lowest_sites_found": [{"what": "anion vacancy", "bonded_sites": ["Hf", "Hf", "Hf", "Hf"]}]}, "antipolar orthorhombic (Pbca)": {"search": "PET-MAD relaxed 6 starts, of which 6 kept this phase, and r²SCAN+rVV10 refined 3.", "r²SCAN+rVV10": {"a_b_c_A": [5.223, 5.0, 5.038], "angles_deg": [90.2, 90.0, 90.3], "volume_per_cation_site_A3": 32.89, "by_element": {"Hf": {"coordination": 6.7, "bond_A": 2.134, "bader_charge_e": 2.69}, "O": {"coordination": 3.5, "bond_A": 2.132, "bader_charge_e": -1.37}}, "mean_stress_in_the_plane_GPa": 0.9}, "r²SCAN": {"a_b_c_A": [5.234, 5.014, 5.054], "angles_deg": [90.1, 90.1, 90.3]}, "PBEsol": {"a_b_c_A": [5.221, 5.0, 5.036], "angles_deg": [90.2, 90.0, 90.3]}, "LDA": {"a_b_c_A": [5.179, 4.958, 4.991], "angles_deg": [90.2, 90.0, 90.2]}, "gap_eV": {"r²SCAN+rVV10": 2.09, "r²SCAN": 2.07, "PBEsol": 1.67, "LDA": 1.6, "HSE06": 2.76}, "last_filled_and_first_empty_levels'_shifts_from_the_polar_phase_eV": {"HSE06": [-0.02, -0.02]}, "lowest_sites_found": [{"what": "anion vacancy", "bonded_sites": ["Hf", "Hf", "Hf", "Hf"]}]}, "tetragonal (P4₂/nmc)": {"search": "PET-MAD relaxed 3 starts, of which 3 kept this phase, and r²SCAN+rVV10 refined 4.", "r²SCAN+rVV10": {"a_b_c_A": [5.178, 5.04, 5.042], "angles_deg": [89.7, 90.5, 90.3], "volume_per_cation_site_A3": 32.89, "by_element": {"Hf": {"coordination": 6.5, "bond_A": 2.138, "bader_charge_e": 2.7}, "O": {"coordination": 3.3, "bond_A": 2.137, "bader_charge_e": -1.37}}, "mean_stress_in_the_plane_GPa": -0.1, "rms_shift_from_the_pure_phase_A": 0.05, "share_of_Hf_and_Zr_with_eight_bonds_of_those_that_vacancies_allow": 1}, "r²SCAN": {"a_b_c_A": [5.201, 5.052, 5.053], "angles_deg": [89.7, 90.5, 90.2]}, "PBEsol": {"a_b_c_A": [5.172, 5.039, 5.04], "angles_deg": [89.7, 90.6, 90.4]}, "LDA": {"a_b_c_A": [5.111, 4.998, 4.999], "angles_deg": [89.6, 90.7, 90.6]}, "gap_eV": {"r²SCAN+rVV10": 1.96, "r²SCAN": 1.97, "PBEsol": 1.61, "LDA": 1.52, "HSE06": 2.62}, "last_filled_and_first_empty_levels'_shifts_from_the_polar_phase_eV": {"HSE06": [0.17, 0.04]}, "lowest_sites_found": [{"what": "anion vacancy", "bonded_sites": ["Hf", "Hf", "Hf", "Hf"]}]}, "non-polar orthorhombic (Pbcn)": {"search": "PET-MAD relaxed 2 starts, of which 0 kept this phase, and r²SCAN+rVV10 refined 1.", "not_found": "In r²SCAN+rVV10 it relaxed to a structure nearer to the monoclinic phase. It ended 0.16 Å rms from the pure monoclinic phase, with 0 atoms over 0.7 Å from its sites, and 33% of the way to the Pbcn phase. That end lies at +51.5 meV per formula unit from the polar phase."}, "best-oriented polar": {"search": "PET-MAD relaxed 2 starts, of which 2 kept this phase, and r²SCAN+rVV10 refined 3.", "r²SCAN+rVV10": {"a_b_c_A": [5.229, 5.016, 5.035], "volume_per_cation_site_A3": 33.01, "by_element": {"Hf": {"coordination": 6.7, "bond_A": 2.13, "bader_charge_e": 2.69}, "O": {"coordination": 3.4, "bond_A": 2.129, "bader_charge_e": -1.37}}, "mean_stress_in_the_plane_GPa": -0.1}, "r²SCAN": {"a_b_c_A": [5.242, 5.03, 5.052]}, "PBEsol": {"a_b_c_A": [5.225, 5.017, 5.034]}, "LDA": {"a_b_c_A": [5.179, 4.976, 4.988]}, "gap_eV": {"r²SCAN+rVV10": 2.1, "r²SCAN": 2.08, "PBEsol": 1.72, "LDA": 1.67, "HSE06": 2.76}, "last_filled_and_first_empty_levels'_shifts_from_the_polar_phase_eV": {"HSE06": [-0.01, 0.0]}}}, "r²SCAN+rVV10_structure_of_the_polar_phase": {"cell_A": [[10.455, 0.001, 0.002], [-0.004, 10.034, 0.002], [-0.004, 0.001, 10.071]], "fractional_positions": {"Hf": "0.0183 0.0087 0.0018; 0.0172 0.0091 0.4983; 0.9822 0.2428 0.2509; 0.9831 0.2410 0.7504; 0.0166 0.5088 0.9992; 0.0163 0.5095 0.5009; 0.9840 0.7416 0.2497; 0.9839 0.7419 0.7506; 0.2350 0.0098 0.2460; 0.2338 0.0082 0.7499; 0.2639 0.2389 0.0018; 0.2669 0.2411 0.4990; 0.2338 0.5084 0.2502; 0.2336 0.5083 0.7500; 0.2667 0.7404 0.9996; 0.2661 0.7421 0.4996; 0.5166 0.0085 0.9999; 0.5158 0.0089 0.4999; 0.4836 0.2410 0.2502; 0.4830 0.2411 0.7510; 0.5160 0.5080 0.9997; 0.5160 0.5091 0.5004; 0.4833 0.7408 0.2498; 0.4841 0.7410 0.7500; 0.7339 0.0086 0.2506; 0.7339 0.0091 0.7499; 0.7667 0.2413 0.9998; 0.7659 0.2411 0.5005; 0.7332 0.5094 0.2503; 0.7337 0.5088 0.7502; 0.7666 0.7411 0.9998; 0.7663 0.7415 0.5003", "O": "0.1187 0.1458 0.3684; 0.1323 0.1462 0.6248; 0.1173 0.1472 0.8812; 0.0668 0.4085 0.1792; 0.1840 0.4114 0.4325; 0.0651 0.4115 0.6828; 0.1847 0.4110 0.9323; 0.1322 0.6454 0.1253; 0.1171 0.6452 0.3749; 0.1327 0.6458 0.6252; 0.1176 0.6448 0.8749; 0.0662 0.9140 0.1832; 0.1841 0.9120 0.4334; 0.0649 0.9124 0.6822; 0.1844 0.9095 0.9302; 0.3820 0.1042 0.1252; 0.3681 0.1045 0.3754; 0.3824 0.1047 0.6254; 0.3667 0.1039 0.8755; 0.3123 0.3352 0.1850; 0.4346 0.3389 0.4321; 0.3156 0.3387 0.6816; 0.4341 0.3368 0.9346; 0.3821 0.6027 0.1251; 0.3671 0.6046 0.3750; 0.3826 0.6051 0.6251; 0.3678 0.6040 0.8749; 0.3156 0.8373 0.1812; 0.4346 0.8384 0.4319; 0.3157 0.8393 0.6821; 0.4349 0.8381 0.9323; 0.6337 0.1447 0.1252; 0.6174 0.1456 0.3752; 0.6323 0.1456 0.6254; 0.6173 0.1451 0.8753; 0.5644 0.4114 0.1827; 0.6845 0.4117 0.4328; 0.5650 0.4114 0.6829; 0.6840 0.4109 0.9321; 0.6324 0.6454 0.1251; 0.6172 0.6456 0.3754; 0.6327 0.6453 0.6252; 0.6176 0.6451 0.8751; 0.5655 0.9113 0.1824; 0.6844 0.9115 0.4320; 0.5655 0.9112 0.6820; 0.6846 0.9112 0.9322; 0.8870 0.1073 0.1250; 0.8671 0.1048 0.3753; 0.8827 0.1045 0.6248; 0.8674 0.1045 0.8751; 0.8142 0.3395 0.1821; 0.9347 0.3388 0.4334; 0.8155 0.3383 0.6826; 0.9334 0.3396 0.9310; 0.8829 0.6045 0.1254; 0.8674 0.6052 0.3751; 0.8826 0.6050 0.6254; 0.8673 0.6045 0.8750; 0.8162 0.8396 0.1818; 0.9343 0.8392 0.4319; 0.8154 0.8386 0.6828; 0.9355 0.8372 0.9337"}}, "notes_on_the_results": {"doubts": ["The cell that is listed as the monoclinic phase is strongly distorted, and lies 28% of the way to the tetragonal phase."]}, "run_times": ["one phase's search with PET-MAD, and its r²SCAN+rVV10 relaxations in our DFT code, 5 runs (96 atoms): 79 to 106 s each on 4 vCPUs (AMD EPYC).", "r²SCAN+rVV10 single points in our DFT code with a vacancy on each distinct site, and relaxations with steps from PET-MAD, 5 runs (95 atoms): 185 to 441 s each on 4 vCPUs (AMD EPYC).", "tighter r²SCAN+rVV10 relaxations of the phases in our DFT code, 6 runs (95 atoms): 69 to 476 s each on 8 vCPUs (AMD EPYC, Intel Xeon).", "one phase's r²SCAN+rVV10 relaxations in our DFT code as a clamped film, with starts and steps from PET-MAD, 6 runs (95 atoms): 278 to 2,217 s each on 8 vCPUs (AMD EPYC, Intel Xeon).", "r²SCAN+rVV10 single points in our DFT code, with a search for lower electronic states and Bader charges (95 atoms): 3,769 s on 8 vCPUs (AMD EPYC).", "the phases, bands and saddle relaxed again in r²SCAN, in our DFT code, with steps from PET-MAD (95 atoms): 4,730 s on 8 vCPUs (Intel Xeon).", "tighter r²SCAN relaxations of the phases in our DFT code (95 atoms): 597 s on 8 vCPUs (Intel Xeon).", "r²SCAN single points in our DFT code, with a search for lower electronic states (95 atoms): 913 s on 8 vCPUs (AMD EPYC).", "the phases, bands and saddle relaxed again in PBEsol, in our DFT code, with steps from PET-MAD (95 atoms): 3,879 s on 8 vCPUs (Intel Xeon).", "tighter PBEsol relaxations of the phases in our DFT code (95 atoms): 469 s on 8 vCPUs (AMD EPYC).", "PBEsol single points in our DFT code, with a search for lower electronic states (95 atoms): 455 s on 8 vCPUs (Intel Xeon).", "the phases, bands and saddle relaxed again in LDA, in our DFT code, with steps from PET-MAD (95 atoms): 4,742 s on 8 vCPUs (Intel Xeon).", "tighter LDA relaxations of the phases in our DFT code (95 atoms): 207 s on 8 vCPUs (AMD EPYC).", "LDA single points in our DFT code, with a search for lower electronic states (95 atoms): 201 s on 8 vCPUs (AMD EPYC).", "HSE06 single points in our DFT code, with a search for lower electronic states (95 atoms): 6,169 s on 16 vCPUs (Intel Xeon).", "r²SCAN+rVV10 single points in our DFT code, with a search for lower electronic states (95 atoms): 279 s on 8 vCPUs (Intel Xeon).", "HSE06 single points in our DFT code, with a search for lower electronic states (95 atoms): 69 s on one H100."]}